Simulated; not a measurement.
{"formula": "Li4CoF6", "space_group": "Cmcm", "property": "electric field gradients and quadrupole couplings", "method": {"name": "r²SCAN+U (U = 2.3 eV on Co)", "program": "dft", "known_error": "In our tests on 74 crystals, none a known magnet or with a U, 83 quadrupole couplings lay typically 10% from the measured ones, but small ones can be far off, and in four salts with nearly degenerate d orbitals Fe's Mössbauer splittings were mostly 1.6 to 3 times too large."}, "notes": ["The gradients are for atoms at rest. Vzz is the tensor's principal value of largest size. A coupling is the size of eQVzz/h, for the isotope's tabulated quadrupole moment Q (Stone, IAEA, INDC(NDS)-0833, 2021). A site's number counts its element's sites in the structure's order.", "The gradients are those of the magnetic state, whose order, uneven filling of the orbitals or slight distortion can give a site a gradient or an asymmetry that the structure's symmetry forbids. Where it makes a site's atoms differ, the largest is given. An NQR line leaves out the hyperfine field of that order, which would split it.", "The remaining notes are on the crystal's structure and ground state.", "In our tests on five chlorides and bromides, the gap in r²SCAN with a U was up to 1.5 eV too narrow. We have tested no fluoride, whose gap may be several eV too narrow.", "r²SCAN+U can choose the wrong magnetic order, or give one to a crystal that really has none."], "caution": "Some of these results are doubtful; see the notes after them.", "structure": {"cell": {"a": 2.82, "b": 9.385, "c": 14.564}, "sites": [["Li", "8f", 0, 0.104, 0.124], ["Li", "8f", 0, 0.3633, 0.041], ["Co", "4c", 0, 0.8547, 0.25], ["F", "4a", 0, 0, 0], ["F", "4c", 0, 0.1986, 0.25], ["F", "8f", 0, 0.2731, 0.5818], ["F", "8f", 0, 0.4546, 0.1642]], "relaxed_in": "r²SCAN+U (U = 2.3 eV on Co)", "starting_structure": "a calculated one from the Alexandria database"}, "values": {"sites": {"Li1": {"Vzz_1e21_V_per_m2": -0.03, "asymmetry": 0.73, "isotope": "7Li", "quadrupole_coupling_size_MHz": 0.029, "highest_NQR_line_MHz": 0.016}, "Li2": {"Vzz_1e21_V_per_m2": 0.014, "asymmetry": 0.44, "isotope": "7Li", "quadrupole_coupling_size_MHz": 0.014, "highest_NQR_line_MHz": 0.007}, "Co": {"Vzz_1e21_V_per_m2": 4.1, "asymmetry": 0.81, "Vzz_axis": "along c", "isotope": "59Co", "quadrupole_coupling_size_MHz": 41.6, "highest_NQR_line_MHz": 8.29}, "F1": {"Vzz_1e21_V_per_m2": 0.24, "asymmetry": 0.19}, "F2": {"Vzz_1e21_V_per_m2": -2.89, "asymmetry": 0.59}, "F3": {"Vzz_1e21_V_per_m2": -0.32, "asymmetry": 0.51}, "F4": {"Vzz_1e21_V_per_m2": -5.54, "asymmetry": 0.15}}}, "ground_state": {"method": "r²SCAN+U", "program": "dft", "energy_above_hull_meV_per_atom": 37, "magnetic_order": "ferromagnetic", "kind_of_order_is_decided_in_this_method": false}, "notes_on_the_results": {"notes": ["By Löwdin's projections, Co's d orbitals hold 7.18 electrons, and dxy + dx²−y² − (dxz + dyz)/2 − dz² is +0.03, with z along the axis of Vzz. These counts move charge from anions to cations, so they compare only between sites with like neighbours, and to about 0.03 electron. A positive imbalance makes Vzz more positive, but uneven p orbitals, which aren't counted, often outweigh it.", "Where the asymmetry is near 1, Vzz's sign and axis say little.", "The remaining notes are on the crystal's structure and ground state.", "The magnetic order is undecided, since the lowest states are too close to rank with confidence.", "The electrons with a U may settle in several states, and this is the lowest that a search found in this cell."]}, "run_times": {"this_property": ["r²SCAN+U single point with electric field gradients (22 atoms, 216 k-points, spin-polarised): 26 s on 16 vCPUs (Intel Xeon).", "r²SCAN+U single point (22 atoms, 216 k-points, spin-polarised): 30 s on 16 vCPUs (Intel Xeon).", "Together these used 15 vCPU-minutes."]}}